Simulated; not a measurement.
{"fragment": "O2", "formula": "O2", "face": "β-Mo₂N(001)", "about": "Part of a network of reactions for the thermal atomic layer deposition of Mo2N on itself. The slab was cut from the crystal at rev-vdW-DF2's lattice (a = 4.244, c = 7.987 Å), and is 10.3 Å thick, with its lowest 67% of atoms held and Mo and N outermost. In rev-vdW-DF2 it had the lowest surface energy of 12 endings with the film's own formula, of 8 low-index faces that aren't polar, each in its smallest cell. In rev-vdW-DF2's tests of this slab with Cl, CO and an adatom, a finer k-mesh than the energies' moved an energy of adsorption by up to 0.03 eV (1.3%), a wider cell (where the site was the same) by 0.01 eV (0.4%), and more held layers by 0.01 eV (0.6%), where the percentages are of those energies' mean size. In rev-vdW-DF2 3.5% of the bulk crystal's phonon modes are imaginary, down to 125i cm⁻¹, so it may distort, though this slab didn't. By that functional's static energies this ending would take up more N wherever the film is stable, so a lone fragment here binds to a face that would probably be partly covered. Vibrations are taken on a rigid slab, so by the reduced mass the stretch of a bond to one of its N, other than H's, can be a quarter or more too low. The film is taken to be this form of the crystal, though it may grow in another, or be amorphous.", "method": "Plane-wave PAW DFT. rev-vdW-DF2 made the structures and vibrations, from starts that learned potentials proposed, and r²SCAN+rVV10, optB88-vdW and RPBE are single points on those structures. optB88-vdW is close kin to rev-vdW-DF2, so their agreement shows little, and RPBE has no dispersion, so it binds large fragments too weakly. A star marks what is adsorbed. Each fragment is alone in its cell on a clean face, where a film that grows is crowded and rough. Energies are electronic, with no zero-point energy unless they say so. The slab is Mo72N36, with its lowest 72 atoms held, in a cell of 1.08 nm² by 25 Å, with a dipole correction. Its k-mesh is 2×2 shifted for structures and 3×3 shifted for energies, which are extrapolated from a Gaussian smearing of 0.2 eV. Each energy had a search for lower electronic states. rev-vdW-DF2's also tested for a magnet, and the other methods have spin only where it found one. Free molecules and solids were relaxed in rev-vdW-DF2 too, in cells and meshes of their own, and each method has one cutoff for them and the slab. Atoms count as bonded within 1.22 times the sum of their covalent radii plus 0.1 Å, and hollows of different stacking aren't told apart. Wavenumbers are with the slab held still, so by the reduced mass the stretch of a bond to one of its atoms is too low, by up to about half where that atom is much the lighter.", "search": "The learned potential PET-MAD relaxed 40 starts, which were made by bringing the free molecule down onto the face, and as that could put its centre on the slab, 24 more that were docked. It then tried 16 changes to the lowest. Another learned potential relaxed 48 more starts. DFT relaxed 3 of the proposed structures.", "known_errors": ["Against 9 binding energies of H, O and small molecules on Ru, Rh and Ir, derived from measurements, the mean absolute error was 0.33 eV (29% of the mean size) in rev-vdW-DF2, 0.49 (43%) in r²SCAN+rVV10, 0.33 (29%) in optB88-vdW and 0.29 (25%) in RPBE. In rev-vdW-DF2, all of them were too strong. RPBE's error is mostly that of NH₃ and two alkanes, which it binds too weakly or not at all. In rev-vdW-DF2, 7 differences between them of over 0.2 eV (0.61 on average) were 25% off, and 100% had the right sign. So rev-vdW-DF2 missed our pass mark (0.2 eV and 25%, with differences under 50% off and 85% right in sign). Trends between faces are barely tested. No measured case had a halogen, a precursor or a large ligand, or was on Mo or a compound.", "A random 75 early fragments were searched again, about three times as hard and from another seed. In rev-vdW-DF2 that found a state over 0.1 eV lower (3% of a mean formation energy) in 6 of them, by at most 0.8 eV. The larger ones among them had had about 50 to 65 starts on PET-MAD, where later ones have 112."], "first_starts_that_became_something_else_on_PET-MAD": {"2 O*": 34}, "outcome": "No minimum was found in which it stays whole. In rev-vdW-DF2 the lowest of its starts relaxed to 2 O*.", "run_times": ["a search for a fragment's poses with the learned potential PET-MAD (110 atoms): 644 s on 16 vCPUs (AMD EPYC).", "relaxations with a learned potential, and not DFT (110 atoms): 9 s on one shared H100.", "rev-vdW-DF2 relaxation of a slab, 4 runs (108 to 110 atoms): 56 to 1,459 s each on 16 vCPUs (AMD EPYC, Intel Xeon).", "rev-vdW-DF2 single point on a slab, with a search for lower electronic states, 2 runs (108 atoms): 35 to 473 s each on 16 vCPUs (AMD EPYC, Intel Xeon).", "r²SCAN+rVV10 single point on a slab, with a search for lower electronic states (108 atoms): 332 s on 16 vCPUs (Intel Xeon).", "optB88-vdW single point on a slab, with a search for lower electronic states (108 atoms): 247 s on 16 vCPUs (Intel Xeon).", "RPBE single point on a slab, with a search for lower electronic states (108 atoms): 180 s on 16 vCPUs (Intel Xeon)."]}